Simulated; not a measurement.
{"formula": "Ba3Ag2Ga4", "space_group": "C2/m", "property": "electric field gradients and quadrupole couplings", "method": {"name": "r²SCAN", "program": "dft", "known_error": "In our tests on 74 crystals, 83 quadrupole couplings of various elements lay typically 10% from the measured ones, and within 25% four times in five, though small ones can be far off."}, "notes": ["The gradients are for atoms at rest. Vzz is the tensor's principal value of largest size. A coupling is the size of eQVzz/h, for the isotope's tabulated quadrupole moment Q (Stone, IAEA, INDC(NDS)-0833, 2021). A site's number counts its element's sites in the structure's order."], "caution": "Some of these results are doubtful; see the notes after them.", "values": {"sites": {"Ba1": {"Vzz_1e21_V_per_m2": -9.92, "asymmetry": 0.59, "isotope": "137Ba", "quadrupole_coupling_size_MHz": 56.6, "highest_NQR_line_MHz": 29.9}, "Ba2": {"Vzz_1e21_V_per_m2": -9.01, "asymmetry": 0.55, "isotope": "137Ba", "quadrupole_coupling_size_MHz": 51.4, "highest_NQR_line_MHz": 27.0}, "Ag": {"Vzz_1e21_V_per_m2": 15.4, "asymmetry": 0.21}, "Ga1": {"Vzz_1e21_V_per_m2": -5.88, "asymmetry": 0.03, "Vzz_axis": "towards a neighbouring Ga", "isotope": "69Ga", "quadrupole_coupling_size_MHz": 24.3, "highest_NQR_line_MHz": 12.1}, "Ga2": {"Vzz_1e21_V_per_m2": 5.39, "asymmetry": 0.75, "Vzz_axis": "at 88° to its shortest bond (to Ga)", "isotope": "69Ga", "quadrupole_coupling_size_MHz": 22.3, "highest_NQR_line_MHz": 12.2}}}, "structure": {"cell": {"a": 12.536, "b": 4.483, "c": 9.471, "beta": 97.89}, "sites": [["Ba", "2a", 0, 0, 0], ["Ba", "4i", 0.3245, 0, 0.3304], ["Ag", "4i", 0.3929, 0, 0.7262], ["Ga", "4i", 0.0496, 0, 0.3962], ["Ga", "4i", 0.277, 0, 0.9512]], "relaxed_in": "r²SCAN", "starting_structure": "a calculated one from the Alexandria database"}, "ground_state": {"method": "r²SCAN", "program": "dft", "energy_above_hull_meV_per_atom": 60, "magnetic_order": "none"}, "notes_on_the_results": {"notes": ["By Löwdin's projections, Ga1's p orbital along the axis of Vzz holds 0.84 electrons, and the two across it 0.76 each on average; Ga2's p orbital along the axis of Vzz holds 0.72 electrons, and the two across it 0.79 each on average. These counts move charge from anions to cations, so they compare only between sites with like neighbours, and to about 0.03 electron. In our tests an imbalance of under 0.2 electron followed the gradient poorly.", "At Ba1, Ba2 and Ag, a coarser mesh of k-points may change the gradient by up to a quarter, or by 0.04 × 10²¹ V/m² where it is small."]}, "run_times": {"this_property": ["r²SCAN single point with electric field gradients, 2 runs (9 atoms): 18 s (750 k-points) and 48 s (1,620 k-points) on 16 vCPUs (AMD EPYC).", "r²SCAN single point (9 atoms, 384 k-points): 18 s on 16 vCPUs (AMD EPYC).", "Together these used 22 vCPU-minutes."]}}